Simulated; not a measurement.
{"fragment": "Rh(CH3)(PF3)2", "formula": "RhP2CH3F6", "face": "Rh(111)", "about": "Part of a network of reactions for the thermal atomic layer deposition of Rh on itself. The slab was cut from the crystal at rev-vdW-DF2's lattice (a = 3.811 Å), and is 6.6 Å thick, with its lowest 50% of atoms held. In rev-vdW-DF2's tests of this slab with Cl, CO and an adatom, a finer k-mesh than the energies' moved an energy of adsorption by up to 0.01 eV (0.6%), a wider cell (where the site was the same) by 0.04 eV (2.1%), and more held layers by 0.06 eV (3.0%), where the percentages are of those energies' mean size. The clean slab has no moment in rev-vdW-DF2, but r²SCAN+rVV10 has a magnetic state that is 3 meV an atom lower, which isn't used.", "method": "Plane-wave PAW DFT. rev-vdW-DF2 made the structures and vibrations, from starts that learned potentials proposed, and r²SCAN+rVV10, optB88-vdW and RPBE are single points on those structures. optB88-vdW is close kin to rev-vdW-DF2, so their agreement shows little, and RPBE has no dispersion, so it binds large fragments too weakly. A star marks what is adsorbed. Each fragment is alone in its cell on a clean face, where a film that grows is crowded and rough. Energies are electronic, with no zero-point energy unless they say so. The slab is Rh100, with its lowest 50 atoms held, in a cell of 1.57 nm² by 25 Å, with a dipole correction. Its k-mesh is 2×2 shifted for structures and 3×3 for energies, which are extrapolated from a Gaussian smearing of 0.2 eV. Each energy had a search for lower electronic states. rev-vdW-DF2's also tested for a magnet, and the other methods have spin only where it found one. Free molecules and solids were relaxed in rev-vdW-DF2 too, in cells and meshes of their own, and each method has one cutoff for them and the slab. Atoms count as bonded within 1.22 times the sum of their covalent radii plus 0.1 Å, and hollows of different stacking aren't told apart. Wavenumbers are with the slab held still, so by the reduced mass the stretch of a bond to one of its atoms is too low, by up to about half where that atom is much the lighter.", "search": "The learned potential PET-MAD relaxed 112 starts, which were made by docking it at random sites. It then tried 96 changes to the lowest. Another learned potential relaxed 144 more starts. DFT relaxed 5 of the proposed structures.", "known_errors": ["Against 9 binding energies of H, O and small molecules on Ru, Rh and Ir, derived from measurements, the mean absolute error was 0.33 eV (29% of the mean size) in rev-vdW-DF2, 0.49 (43%) in r²SCAN+rVV10, 0.33 (29%) in optB88-vdW and 0.29 (25%) in RPBE. In rev-vdW-DF2, all of them were too strong. RPBE's error is mostly that of NH₃ and two alkanes, which it binds too weakly or not at all. In rev-vdW-DF2, 7 differences between them of over 0.2 eV (0.61 on average) were 25% off, and 100% had the right sign. So rev-vdW-DF2 missed our pass mark (0.2 eV and 25%, with differences under 50% off and 85% right in sign). Trends between faces are barely tested. No measured case had a halogen, a precursor or a large ligand, or was on Mo or a compound.", "In all 26 whole reactions that were checked against tabulated enthalpies (of metal halides, carbonyls and RuO₄), all four methods put the way from the gaseous precursor to the film too far uphill, by a mean 1.6 to 1.9 eV a molecule (47% to 57% of the mean size). Their spread doesn't show this error, and how it's shared among the steps is unknown.", "A random 75 early fragments were searched again, about three times as hard and from another seed. In rev-vdW-DF2 that found a state over 0.1 eV lower (3% of a mean formation energy) in 6 of them, by at most 0.8 eV. The larger ones among them had had about 50 to 65 starts on PET-MAD, where later ones have 112."], "first_starts_that_became_something_else_on_PET-MAD": {"Rh(CH3)(PF2)(PF3)* + F*": 16, "Rh(CH3)(PF2)F(PF3)*": 12, "Rh(PF3)2* + CH3*": 9, "Rh(CH3)(PF3)* + PF3*": 5, "others": 12}, "formation_energy_eV": {"reaction": "Rh(solid) + CH4(g) + 6 HF(g) + 2 PH3(g) → Rh(CH3)(PF3)2* + 6.5 H2(g)", "rev-vdW-DF2": -4.36, "r²SCAN+rVV10": -5.23, "optB88-vdW": -4.74, "RPBE": -2.07, "range": "3.16 eV, 77% of their mean size (0.87 eV without RPBE)", "signs": "agree"}, "in_rev-vdW-DF2": {"bonded": "Rh to 3 Rh; P to 1 Rh", "bonds_to_the_slab_Å": {"Rh1–Rh(s)": [2.5, 2.65, 2.86], "P11–Rh(s)": [2.19]}, "own_bonds_Å": {"Rh1–C2": 2.08, "Rh1–P7": 2.15, "F6–P7": 1.58, "P7–F8": 1.58, "P7–F9": 1.58, "Rh1–P11": 2.57, "F10–P11": 1.62, "P11–F12": 1.59, "P11–F13": 1.6}, "bader_charge_e": 0.02, "bader_charges_e": {"Rh1": 0.09, "C2": -0.17, "F6": -0.8, "P7": 2.48, "F8": -0.8, "F9": -0.79, "F10": -0.8, "P11": 2.31, "F12": -0.8, "F13": -0.79}, "work_function_eV": {"clean": 5.42, "with_it": 5.41}, "d_band_centre_of_the_bonded_atoms_when_clean_eV": -1.77, "largest_move_of_a_slab_atom_Å": 0.27, "wavenumbers_cm-1": "26 36 41 50 64 70 80 93 95 108 136 148 171 193 198 213 221 266 312 345 360 375 479 489 495 637 676 753 760 791 813 828 832 1145 1346 1398 2887 2967 3045", "poses_and_their_eV_above_it_on_the_structures_mesh": [["Rh to 3 Rh; P to 1 Rh", 0.0], ["Rh to 3 Rh; P to 1 Rh", 0.02], ["Rh to 3 Rh; C to 1 Rh; P to 1 Rh", 0.14], ["Rh to 3 Rh", 0.16]], "structure_Å": "Rh1 0.00 0.00 2.14; C2 -1.07 1.44 3.18; H3 -1.26 2.30 2.52; H4 -2.01 1.14 3.67; H5 -0.30 1.70 3.93; F6 -2.54 -1.50 3.38; P7 -0.96 -1.46 3.40; F8 -0.70 -3.00 3.23; F9 -0.78 -1.37 4.97; F10 4.01 -1.07 2.59; P11 2.41 -0.86 2.41; F12 2.06 -2.02 3.44; F13 2.42 0.41 3.39; Rh(s) -0.79 -0.97 -0.01; Rh(s) 1.96 -0.92 0.27; Rh(s) 0.62 1.46 0.01"}, "run_times": ["a search for a fragment's poses with the learned potential PET-MAD (113 atoms): 1,550 s on 16 vCPUs (Intel Xeon).", "relaxations with a learned potential, and not DFT (113 atoms): 41 s on one shared H100.", "rev-vdW-DF2 relaxation of a slab, 6 runs (100 to 113 atoms): 59 to 876 s each on 16 vCPUs (AMD EPYC, Intel Xeon).", "rev-vdW-DF2 single point on a slab, with a search for lower electronic states, 2 runs (100 atoms): 37 to 712 s each on 16 vCPUs (AMD EPYC).", "r²SCAN+rVV10 single point on a slab, with a search for lower electronic states, 2 runs (100 to 113 atoms): 352 to 361 s each on 16 vCPUs (AMD EPYC).", "optB88-vdW single point on a slab, with a search for lower electronic states, 2 runs (100 to 113 atoms): 75 to 142 s each on 16 vCPUs (AMD EPYC).", "RPBE single point on a slab, with a search for lower electronic states, 2 runs (100 to 113 atoms): 57 to 154 s each on 16 vCPUs (AMD EPYC).", "a run of the DFT code that needed more memory (113 atoms): 1,307 s on 16 vCPUs (AMD EPYC).", "rev-vdW-DF2 single point on a slab, with a search for lower electronic states (113 atoms): 700 s on 32 vCPUs (Intel Xeon).", "rev-vdW-DF2 force constants of an adsorbate by finite differences in the DFT code, 3 runs (113 atoms): 888 to 2,368 s each on 16 vCPUs (AMD EPYC, Intel Xeon)."]}